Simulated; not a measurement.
{"formula": "Mg2Ni2Ga3", "space_group": "C2/m", "property": "Bader charges", "method": {"name": "r²SCAN, with Bader's analysis of the density", "program": "our DFT code", "known_error": "In our tests on over 100 crystals, our DFT code's and VASP's mean charges of an element differed by 0.01 e in the median, and by about 0.3 e at most, in perchlorates, where our DFT code's match a calculation with all the electrons."}, "notes": ["Sites are numbered by element in the order of the structure's list, and are given only where an element's atoms differ by 0.05 e or more.", "A Bader charge is not an oxidation state: in a salt it's usually smaller, and in an alloy it also counts how the atoms share the space.", "Our own script averages the atoms' charges, and gives any maximum of the density on a bond between two like atoms of a non-metal or metalloid to those atoms.", "Electrons between the atoms, as in an electride, count as an atom's unless the density has a maximum there."], "structure": {"cell": {"a": 9.199, "b": 3.896, "c": 6.488, "beta": 113.66}, "sites": [["Mg", "4i", 0.3474, 0, 0.2095], ["Ni", "4i", 0.374, 0, 0.8012], ["Ga", "2a", 0, 0, 0], ["Ga", "4i", 0.1377, 0, 0.4529]], "relaxed_in": "r²SCAN", "starting_structure": "a calculated one from the Open Quantum Materials Database"}, "values": {"mean_charges_e": {"Mg": 1.58, "Ni": -1.15, "Ga": -0.29}, "charges_of_unlike_sites_e": {"Ga1": -0.24, "Ga2": -0.31}, "mean_basin_volumes_Å3": {"Mg": 6.3, "Ni": 19.0, "Ga": 18.6}}, "ground_state": {"method": "r²SCAN", "program": "our DFT code", "energy_above_hull_meV_per_atom": 0, "magnetic_order": "none"}, "run_times": {"this_property": ["Our DFT code, r²SCAN single point with Bader charges (7 atoms, 864 k-points): 15 s on 16 vCPUs (AMD EPYC)."]}}